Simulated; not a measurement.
{"formula": "CsAuSe2", "space_group": "Cmcm", "property": "Bader charges", "method": {"name": "r²SCAN+rVV10, with Bader's analysis of the density", "program": "our DFT code", "known_error": "In our tests on over 100 crystals, our DFT code's and VASP's mean charges of an element differed by 0.01 e in the median, and by about 0.3 e at most, in perchlorates, where our DFT code's match a calculation with all the electrons."}, "notes": ["A Bader charge is not an oxidation state: in a salt it's usually smaller, and in an alloy it also counts how the atoms share the space.", "Our own script averages the atoms' charges, and gives any maximum of the density on a bond between two like atoms of a non-metal or metalloid to those atoms.", "The values leave out spin–orbit coupling."], "caution": "The crystal's structure or ground state is in some doubt; see the notes after the results.", "structure": {"cell": {"a": 6.383, "b": 13.811, "c": 7.354}, "sites": [["Cs", "4c", 0, 0.1548, 0.25], ["Au", "4c", 0, 0.4984, 0.25], ["Se", "8f", 0, 0.3799, 0.5021]], "relaxed_in": "r²SCAN+rVV10", "starting_structure": "a calculated one from the Alexandria database"}, "values": {"mean_charges_e": {"Cs": 0.83, "Au": 0.1, "Se": -0.46}, "mean_basin_volumes_Å3": {"Cs": 39.9, "Au": 26.3, "Se": 37.0}}, "ground_state": {"method": "r²SCAN+rVV10", "program": "our DFT code", "energy_above_hull_meV_per_atom": 65, "magnetic_order": "none"}, "notes_on_the_results": {"notes": ["The basins leave out 13% of the cell, where the density is under 0.001 electrons per bohr³.", "The remaining notes are on the crystal's structure and ground state.", "The crystal lies 65 meV per atom above another structure of this formula, one built by analogy with a form of KAuSe₂, in space group P4/mbm.", "At its size, the gap in r²SCAN+rVV10 is typically 20 to 40% too narrow, by our tests, and can be under half the real one."]}, "run_times": {"this_property": ["Our DFT code, r²SCAN+rVV10 single point with Bader charges (8 atoms, 144 k-points): 31 s on 4 vCPUs (Intel Xeon)."]}}